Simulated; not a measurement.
{"formula": "Fe2Ni", "space_group": "Cmcm", "property": "optical response and colour of a metal", "method": {"name": "r²SCAN", "program": "dft", "known_error": "In our tests on 21 metals, its reflectance near 633 nm missed the measured one by 4 percentage points in the median, but by 19 to 28 in copper, TiN and AuAl₂, and in an earlier test by 38 in VN."}, "notes": ["The spectrum is that of independent particles, without local fields or spin–orbit coupling. The free electrons' damping isn't calculated, but taken as 0.1 eV. The transitions between bands are smeared by 0.1 eV, and their lifetimes, which would smooth peaks and dips, are left out.", "A reflectance is a flat surface's at normal incidence, and the colour is that of its mirror reflection in daylight. They and ε are means over polarisations. The film is free-standing and has that mean ε, and the sunlight is AM1.5G. The sphere is far smaller than the wavelength, and a value for a range is a mean over photon energy. The dip is the lowest clear local minimum from 390 to 750 nm, and its place is only rough.", "These are the figures of the magnetic order that is given, and can change much with that order. The plasma energy and colour can be far off if the moments are false.", "The lowest plasmon is taken as the first energy at which ε₁ rises through zero with an ε₂ under 2, or under 5 if that zero is sharp. The strongest peak of energy loss can lie far higher. Over 8 eV ε₁ often grazes zero, so the plasmon can be many eV wide, and another zero could have counted. Its energy hasn't been tested against measurement.", "The remaining notes are on the crystal's structure and ground state.", "r²SCAN puts the magnetic metals Cr, Fe and Co too low in energy beside many of their compounds, so one that has been made can seem unstable, most of all where that element is among its competing phases.", "r²SCAN can give a metal moments that are too large, or that the real one lacks, and can choose the wrong order."], "caution": "The crystal's structure or ground state is in some doubt; see the notes after the results.", "values": {"unscreened_plasma_energy_of_free_electrons_eV": 6.74, "polarisation_of_plasmon_and_onset": "none, as they are those of the mean ε", "lowest_plasmon_eV": 12.29, "interband_onset_eV": null, "reflectance_percent": {"450 nm": 56, "550 nm": 59, "633 nm": 57, "650 nm": 58}, "permittivity_at_633_nm": {"ε1": -3.3, "ε2": 19}, "dip_in_reflectance": {"wavelength_nm": 390, "reflectance_percent": 53}, "interband_ε2": {"0.5 eV": 35, "0.75 eV": 33, "1 eV": 27, "1.25 eV": 22, "1.5 eV": 22, "2 eV": 19, "3 eV": 14, "5 eV": 5.2}, "plasmonic_quality_−ε1/ε2_at_633_nm": 0.17, "colour_CIELAB": {"L*": 81, "a*": -2, "b*": 2, "C*": 2}, "sunlight_absorbed_by_an_opaque_piece_percent": 34, "daylight_through_a_10_nm_film_percent": 21, "width_of_hyperbolic_range_eV": 0.0, "absorption_of_a_small_sphere_in_water_um2_per_um3": {"400 to 700 nm": 15, "700 to 1350 nm": 5.0}, "mean_interband_ε2_from_800_to_2500_nm": 27}, "structure": {"cell": {"a": 3.228, "b": 11.513, "c": 3.736}, "sites": [["Fe", "4c", 0, 0.0829, 0.25], ["Fe", "4c", 0, 0.7511, 0.25], ["Ni", "4c", 0, 0.4214, 0.25]], "relaxed_in": "r²SCAN", "starting_structure": "a calculated one from the Alexandria database"}, "ground_state": {"method": "r²SCAN", "program": "dft", "energy_above_hull_meV_per_atom": 37, "magnetic_order": "ferromagnetic"}, "notes_on_the_results": {"notes": ["The free electrons' plasma energy is 6.74 eV (6.7 along a, 6.7 along b and 6.8 along c). The mean ε₁ first rises through zero at 7.15 eV, but with an ε₂ of 3.6 that is too damped to count as a plasmon. With such a loss a zero counts only if its width is under a fifth of its energy, and this one's width is 3.27 eV. The lowest zero that is sharp, or has little loss, is the plasmon at 12.29 eV.", "Up to 8 eV, the mean ε₂ of the transitions between bands has a local peak of 4.7 at 7.4 eV. It is already over 1 at 0.3 eV, the lowest energy that is looked at, so no onset is given. A clear window, in which it stays under 1 just above the plasmon, is looked for only where the plasmon lies under 5 eV.", "The absorption of a small sphere of it in water has no strong, clear peak between 0.5 and 5 eV, but rises to 102 μm² per μm³ by 5 eV. The sphere's plasmon needs ε₁ near −3.5 and a small ε₂.", "From 7.08 eV to 7.38 eV, ε₁ is negative for one polarisation and positive for another. But to count as hyperbolic it has to be larger in size than ε₂ in both, and no such range is 0.05 eV wide. Within that stretch it comes nearest at 7.14 eV, where ε is −0.10 + 4.1i along a, 0.20 + 3.4i along b and −0.20 + 3.3i along c.", "The remaining notes are on the crystal's structure and ground state.", "Learned potentials relaxed some other structures of this formula and put them higher, and DFT didn't calculate them, so one may still be lower."]}, "run_times": {"this_property": ["r²SCAN single point with independent-particle optics (6 atoms, 1,200 k-points, 54 empty bands, spin-polarised): 35 min on 4 vCPUs (AMD EPYC)."]}}